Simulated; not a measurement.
{"formula": "V2Ru3Ir", "space_group": "P2/m", "property": "magnetic ground state among collinear orders", "method": {"name": "r²SCAN", "program": "dft", "known_error": "On metals of V to Ni other than oxides and halides in our tests, it told rightly whether a magnet has a net moment or is an antiferromagnet in 82 of 96, made strong magnets' net moments 14% too large on average, and gave moments to 13 of 22 that have no magnetic order. Its competing phases and elements may have used any of our builds. Put on one zero, their energies agreed within 0.13 meV per atom in nine of ten, but about one magnetic run in fifty ended in another state."}, "notes": ["The values leave out spin–orbit coupling."], "structure": {"cell": {"a": 4.524, "b": 2.807, "c": 6.47, "beta": 99.1}, "sites": [["V", "2m", 0.2257, 0, 0.321], ["Ru", "1b", 0, 0.5, 0], ["Ru", "2n", 0.2665, 0.5, 0.6476], ["Ir", "1d", 0.5, 0, 0]], "relaxed_in": "r²SCAN", "starting_structure": "a calculated one from the Alexandria database"}, "values": {"magnetic_order": "none", "kind_of_order_is_decided_in_this_method": true, "net_moment_μB_per_formula_unit": 0.0}, "ground_state": {"method": "r²SCAN", "program": "dft", "energy_above_hull_meV_per_atom": 85}, "notes_on_the_results": {"notes": ["No lower state came from starting with parallel or opposed spins."]}}